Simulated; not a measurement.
{"formula": "Sc8P4S3", "space_group": "C2/m", "property": "plasma frequency and Fermi velocity", "method": {"name": "r²SCAN", "program": "The DFT code and BoltzTraP2 26.3.1", "known_error": "In our tests on 28 metals, its plasma frequencies missed the measured ones by 13% in the median and were mostly too high, most of all in the magnets Fe and FeSn, at 1.7 and 2.6 times the measured."}, "notes": ["BoltzTraP2 interpolated the bands from 205 irreducible k-points. The sums over the Fermi surface are at 300 K, without spin–orbit coupling. The plasma frequency is Drude's, unscreened. All electrons are taken to have one mean free path λ, which isn't calculated. Correlations that make electrons heavier are left out."], "values": {"plasma_frequency_eV": 2.85, "rms_fermi_velocity_1e5_m_per_s": 3.64, "resistivity_times_mean_free_path_1e-16_ohm_m2": 25.3, "lowest_plasma_frequency_eV": 2.67, "highest_plasma_frequency_eV": 3.02, "resistivity_times_mean_free_path_along_best_axis_1e-16_ohm_m2": 22.4, "resistivity_times_mean_free_path_along_worst_axis_1e-16_ohm_m2": 29.0}, "structure": {"cell": {"a": 10.465, "b": 10.478, "c": 7.399, "beta": 134.86}, "sites": [["Sc", "4g", 0, 0.2457, 0], ["Sc", "4h", 0, 0.2536, 0.5], ["Sc", "4i", 0.2465, 0, 0.4887], ["Sc", "4i", 0.249, 0, 0.0029], ["P", "2a", 0, 0, 0], ["P", "2d", 0, 0.5, 0.5], ["P", "4e", 0.25, 0.25, 0], ["S", "2c", 0, 0, 0.5], ["S", "4f", 0.25, 0.25, 0.5]], "relaxed_in": "r²SCAN", "starting_structure": "a calculated one from the Alexandria database"}, "ground_state": {"method": "r²SCAN", "program": "dft", "energy_above_hull_meV_per_atom": 20, "magnetic_order": "none"}, "notes_on_the_results": {"notes": ["The plasma frequency is 3.02 eV at 14° from a, 2.86 along b and 2.67 at 14° from the normal to the ab plane, with a root mean square of 2.85. On their own k-mesh, these sums have 0.45 states per eV and atom at the Fermi level.", "The resistivity times λ is 22.4 × 10⁻¹⁶ Ω m² at 7° from a, 25.4 along b and 29.0 at 7° from the normal to the ab plane, with a harmonic mean of 25.3."]}, "run_times": {"this_property": ["r²SCAN single point with band energies, 3 runs (15 atoms, 180 k-points): from 17 s (bands at 91 k-points) to 28 s (bands at 320 k-points) on 16 vCPUs (AMD EPYC), summing to 66 s.", "BoltzTraP2, band interpolation and Boltzmann transport, 2 runs (15 atoms, 6 bands): 5 s (91 irreducible k-points) and 5 s (205 irreducible k-points) on 4 vCPUs (AMD EPYC).", "Together these used 18 vCPU-minutes."]}}